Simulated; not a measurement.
{"material": "amorphous Hf₀.₈Ba₀.₂O₁.₈ on 4H-SiC", "family": "amorphous insulators on GaN and silicon carbide", "design": {"channel": "4H-SiC", "host": "Hf", "guest": "Ba", "share": 0.2, "nitrogen": 0}, "what": "one cell of amorphous Hf₀.₈Ba₀.₂O₁.₈", "formula": "Ba7Hf28O63", "method": "Quenched from the melt with the learned potential PET-MAD, which also gave the vibrations, and relaxed with its cell in r²SCAN (our DFT code). The gap with vibrations is from one snapshot, so its difference from the gap at rest is noisy. A gap is at Γ. It passes over one filled level for every 20 anions, and up to as many empty ones that are spread over fewer than ten atoms. The optical permittivity is from r²SCAN in VASP.", "check_against_measurements": {"summary": "Barriers for holes were compared with 18 photoemission values from three groups, mostly of simple oxides on GaN. A change of insulator within one group's values was 0.63 eV off, against 1.03 eV for predicting no change, but among the metal oxides alone it was hardly better than predicting no change. Barriers for electrons failed the same check (1.6 eV off, no better than no change), and oxynitrides, the interface's own dipole and the other properties are unchecked.", "properties": {"barrier for holes": {"bar": "missed, with an error in a change of 0.63 eV, where 0.5 was allowed and predicting no change gives 1.03", "least_change_taken_as_resolved": "0.65 eV"}}, "failed": {"barrier for electrons": "an error in a change of 1.63 eV, against a bar of 0.50 and 1.60 for predicting no change"}}, "known_limit": "Against 12 measured cases on GaN and SiC, ten of this method's conduction edges were within about 0.8 eV, as often high as low. MgO's was about 3 eV too low, and that of an oxide of Al and Ti 1.5 eV too high. So a change in the barrier for electrons between insulators was no better than predicting none.", "caveats": ["By our own rule, a cell is partly crystallised if its cations' strongest Bragg peak is over half a perfect crystal's. Glassy ones have 0.15 to 0.4 of it, and some lie between.", "The hybrid's gaps of these glasses can miss those of real films by about 2 eV either way. Silica's is 9.9 eV against a measured 8.9 (Afanas'ev and Stesmans, 2000), and MgO's barriers on GaN are 2.3 eV for holes and 0.1 for electrons, against a measured 1.2 and 2.8 (Supardan and colleagues, 2019)."], "quench_ps": 14.1, "partly_crystallised": false, "density_g_cm3": 7.677, "optical_permittivity_zz": 3.663, "gap_ev": {"r2scan": 4.458, "hse06": 5.509, "dielectric_dependent_pbe0": 6.468, "dielectric_dependent_pbe0_with_vibrations": 6.183}, "cations": {"Ba": {"anions_around": 6.429, "median_bond_angstrom": 2.742}, "Hf": {"anions_around": 6.0, "median_bond_angstrom": 2.083}}, "largest_force_left_ev_angstrom": 0.01, "structure_from_learned_potential": {"lattice_angstrom": [[11.499, 0.0, 0.0], [0.0, 11.499, 0.0], [0.0, 0.0, 11.499]], "sites_fractional": [["O", 0.2722, 0.3426, 0.8262], ["Hf", 0.1858, 0.3017, 0.375], ["Ba", 0.9252, 0.6833, 0.6647], ["O", 0.9735, 0.8335, 0.1418], ["Hf", 0.8424, 0.9469, 0.1921], ["Hf", 0.2436, 0.627, 0.9996], ["O", 0.3732, 0.2305, 0.6501], ["O", 0.9131, 0.1032, 0.1856], ["Hf", 0.1839, 0.8604, 0.838], ["O", 0.8388, 0.2521, 0.7034], ["O", 0.388, 0.5348, 0.0197], ["O", 0.9305, 0.7512, 0.454], ["O", 0.4201, 0.5145, 0.6509], ["O", 0.9886, 0.0961, 0.6577], ["Hf", 0.78, 0.418, 0.687], ["Hf", 0.417, 0.0092, 0.9799], ["O", 0.192, 0.5343, 0.7046], ["O", 0.1983, 0.025, 0.1802], ["O", 0.2426, 0.1235, 0.4262], ["Ba", 0.9904, 0.6005, 0.2947], ["O", 0.4991, 0.7551, 0.2701], ["Hf", 0.939, 0.8296, 0.958], ["O", 0.1223, 0.317, 0.6565], ["O", 0.8295, 0.9112, 0.6121], ["O", 0.624, 0.9412, 0.4505], ["O", 0.1633, 0.4723, 0.9749], ["O", 0.1191, 0.4278, 0.2893], ["O", 0.7951, 0.9192, 0.0167], ["O", 0.8367, 0.6919, 0.9274], ["Hf", 0.3662, 0.3632, 0.987], ["O", 0.748, 0.5484, 0.2739], ["Hf", 0.6291, 0.3243, 0.9605], ["O", 0.4891, 0.3724, 0.874], ["Hf", 0.3234, 0.0881, 0.2819], ["O", 0.5892, 0.1332, 0.9749], ["O", 0.2811, 0.9025, 0.9879], ["O", 0.3328, 0.1765, 0.9678], ["Hf", 0.5804, 0.5879, 0.5978], ["Ba", 0.0618, 0.2689, 0.1157], ["O", 0.5347, 0.5513, 0.4276], ["O", 0.5519, 0.8951, 0.94], ["Hf", 0.7998, 0.0749, 0.659], ["Hf", 0.0156, 0.0876, 0.8361], ["O", 0.4095, 0.0343, 0.8055], ["Hf", 0.7714, 0.399, 0.1884], ["Hf", 0.3208, 0.7602, 0.3275], ["O", 0.2976, 0.7036, 0.8516], ["Hf", 0.633, 0.6563, 0.3362], ["O", 0.1622, 0.8272, 0.3055], ["O", 0.9028, 0.3328, 0.2713], ["Hf", 0.9705, 0.2646, 0.5812], ["Hf", 0.2998, 0.1631, 0.7919], ["O", 0.8758, 0.9837, 0.3664], ["O", 0.4975, 0.3096, 0.0988], ["O", 0.0544, 0.9776, 0.9719], ["O", 0.1779, 0.0381, 0.7804], ["Hf", 0.7922, 0.8531, 0.4549], ["Hf", 0.2993, 0.3901, 0.6436], ["O", 0.6829, 0.0278, 0.2064], ["Hf", 0.6807, 0.0058, 0.9038], ["O", 0.4826, 0.7236, 0.672], ["O", 0.0121, 0.8457, 0.7958], ["Hf", 0.5885, 0.1724, 0.1748], ["O", 0.0517, 0.2498, 0.8821], ["Ba", 0.4664, 0.9518, 0.6078], ["O", 0.3825, 0.9212, 0.3599], ["Hf", 0.8557, 0.1793, 0.337], ["Ba", 0.5448, 0.6677, 0.9035], ["O", 0.7319, 0.2571, 0.0862], ["Ba", 0.0916, 0.9573, 0.4898], ["Hf", 0.1524, 0.8707, 0.1291], ["Hf", 0.5586, 0.9302, 0.2959], ["O", 0.677, 0.4842, 0.0369], ["O", 0.1057, 0.7482, 0.9785], ["O", 0.2763, 0.2517, 0.235], ["O", 0.4994, 0.1278, 0.3258], ["Hf", 0.3121, 0.6702, 0.6584], ["O", 0.0226, 0.2153, 0.4203], ["O", 0.2642, 0.7166, 0.1514], ["Hf", 0.8305, 0.5211, 0.9449], ["O", 0.4598, 0.0238, 0.1495], ["O", 0.9454, 0.4915, 0.8098], ["O", 0.6895, 0.266, 0.2975], ["O", 0.6382, 0.4157, 0.5971], ["Ba", 0.5194, 0.3146, 0.4489], ["O", 0.2318, 0.8273, 0.6723], ["O", 0.7123, 0.5869, 0.7236], ["O", 0.6476, 0.0364, 0.7347], ["O", 0.8103, 0.1682, 0.5056], ["O", 0.9082, 0.4291, 0.5703], ["O", 0.7519, 0.3828, 0.8581], ["O", 0.2954, 0.3866, 0.4735], ["Hf", 0.1005, 0.4117, 0.8174], ["O", 0.6871, 0.7024, 0.496], ["O", 0.9074, 0.4666, 0.084], ["O", 0.723, 0.8166, 0.2805], ["O", 0.3024, 0.6917, 0.4823], ["O", 0.8458, 0.0481, 0.8377]]}, "structure_after_r2scan": {"lattice_angstrom": [[11.43, -0.237, 0.082], [-0.237, 10.506, 0.235], [0.082, 0.235, 12.56]], "sites_fractional": [["O", 0.3022, 0.3792, 0.8057], ["Hf", 0.1992, 0.3113, 0.3592], ["Ba", 0.9018, 0.7622, 0.7023], ["O", 0.9387, 0.8452, 0.1573], ["Hf", 0.8078, 0.9603, 0.1973], ["Hf", 0.2504, 0.6575, 0.0101], ["O", 0.3798, 0.208, 0.6639], ["O", 0.8957, 0.1274, 0.1981], ["Hf", 0.2174, 0.8665, 0.8197], ["O", 0.8893, 0.2412, 0.7252], ["O", 0.4031, 0.5774, 0.0059], ["O", 0.9184, 0.791, 0.4922], ["O", 0.4294, 0.4988, 0.6236], ["O", 0.974, 0.0617, 0.6341], ["Hf", 0.8123, 0.4208, 0.7045], ["Hf", 0.4207, 0.0114, 0.9677], ["O", 0.2004, 0.5217, 0.6618], ["O", 0.1689, 0.9998, 0.1659], ["O", 0.2214, 0.1148, 0.3899], ["Ba", 0.9697, 0.5725, 0.3977], ["O", 0.4741, 0.7096, 0.3044], ["Hf", 0.9455, 0.8583, 0.9786], ["O", 0.1469, 0.2715, 0.6382], ["O", 0.7389, 0.9146, 0.6105], ["O", 0.5811, 0.9462, 0.4498], ["O", 0.1958, 0.4671, 0.978], ["O", 0.1989, 0.5092, 0.3461], ["O", 0.7875, 0.9489, 0.0283], ["O", 0.8396, 0.7143, 0.9242], ["Hf", 0.3732, 0.3912, 0.9673], ["O", 0.735, 0.5483, 0.2556], ["Hf", 0.636, 0.3359, 0.9621], ["O", 0.5152, 0.4183, 0.8767], ["Hf", 0.2995, 0.0753, 0.2537], ["O", 0.5826, 0.1373, 0.9695], ["O", 0.3072, 0.8483, 0.9663], ["O", 0.3321, 0.1881, 0.9494], ["Hf", 0.5987, 0.5616, 0.6011], ["Ba", 0.0692, 0.2355, 0.0766], ["O", 0.563, 0.4931, 0.4474], ["O", 0.5565, 0.901, 0.9113], ["Hf", 0.7907, 0.0822, 0.6593], ["Hf", 0.0043, 0.1043, 0.8078], ["O", 0.3606, 0.0114, 0.8158], ["Hf", 0.7899, 0.4058, 0.1744], ["Hf", 0.2879, 0.683, 0.3333], ["O", 0.2252, 0.6623, 0.8378], ["Hf", 0.6233, 0.6278, 0.3467], ["O", 0.1246, 0.7652, 0.3326], ["O", 0.917, 0.3726, 0.2757], ["Hf", 0.9908, 0.2568, 0.576], ["Hf", 0.2755, 0.1826, 0.7956], ["O", 0.8371, 0.0033, 0.3609], ["O", 0.4903, 0.324, 0.0791], ["O", 0.0049, 0.0452, 0.9606], ["O", 0.1578, 0.0433, 0.7632], ["Hf", 0.7657, 0.8629, 0.4599], ["Hf", 0.3052, 0.3639, 0.6086], ["O", 0.6341, 0.0029, 0.1919], ["Hf", 0.6921, 0.0176, 0.903], ["O", 0.501, 0.7115, 0.6768], ["O", 0.0431, 0.8502, 0.8386], ["Hf", 0.5654, 0.1756, 0.1669], ["O", 0.0986, 0.2662, 0.8501], ["Ba", 0.4931, 0.9596, 0.6501], ["O", 0.3429, 0.8975, 0.3166], ["Hf", 0.8607, 0.2008, 0.3454], ["Ba", 0.5821, 0.6625, 0.888], ["O", 0.7165, 0.2579, 0.0931], ["Ba", 0.1312, 0.9268, 0.4985], ["Hf", 0.1135, 0.8242, 0.1795], ["Hf", 0.5243, 0.9138, 0.3105], ["O", 0.705, 0.4993, 0.0263], ["O", 0.0834, 0.7474, 0.032], ["O", 0.2469, 0.2625, 0.2166], ["O", 0.4745, 0.1229, 0.3042], ["Hf", 0.3286, 0.6624, 0.6418], ["O", 0.0309, 0.2564, 0.4197], ["O", 0.2519, 0.7011, 0.1672], ["Hf", 0.8619, 0.5268, 0.9417], ["O", 0.4203, 0.0516, 0.1219], ["O", 0.9711, 0.5138, 0.8097], ["O", 0.7011, 0.2596, 0.2923], ["O", 0.6692, 0.3858, 0.6248], ["Ba", 0.5612, 0.2547, 0.4676], ["O", 0.2664, 0.8369, 0.6706], ["O", 0.7326, 0.5917, 0.7161], ["O", 0.6516, 0.0997, 0.7537], ["O", 0.8133, 0.1885, 0.5141], ["O", 0.9314, 0.436, 0.5827], ["O", 0.7751, 0.377, 0.8649], ["O", 0.3301, 0.3351, 0.4582], ["Hf", 0.1452, 0.4685, 0.8167], ["O", 0.6876, 0.6831, 0.4906], ["O", 0.9283, 0.4487, 0.0669], ["O", 0.6998, 0.813, 0.3047], ["O", 0.3044, 0.701, 0.4916], ["O", 0.8424, 0.9927, 0.8104]]}, "run_times": ["r²SCAN and HSE06 on the channel's crystal in our DFT code (8 atoms): 8 s on 16 vCPUs (Intel Xeon).", "melt, quench and vibrations of the glass with PET-MAD, 6 runs (98 atoms): 853 to 956 s each on 4 vCPUs (Intel Xeon).", "r²SCAN relaxation of the glass in our DFT code, 6 runs (98 atoms): 169 to 1,075 s each on 16 vCPUs (AMD EPYC, Intel Xeon).", "levels of the glass in our DFT code, once with HSE06 and twice with dielectric-dependent PBE0, 6 runs (98 atoms): 490 to 875 s each on 16 vCPUs (AMD EPYC, Intel Xeon).", "melt and quench of the insulator on the channel with PET-MAD, 10 runs (278 atoms): 714 to 2,203 s each on 16 vCPUs (AMD EPYC, Intel Xeon).", "r²SCAN relaxation of the stack in our DFT code, 10 runs (374 atoms): 234 to 487 s each on 16 vCPUs (AMD EPYC, Intel Xeon)."]}